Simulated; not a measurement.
{"formula": "ScMg6Zn6", "space_group": "Immm", "property": "plasma frequency and Fermi velocity", "method": {"name": "r²SCAN", "program": "The DFT code and BoltzTraP2 26.3.1", "known_error": "In our tests on 28 metals, its plasma frequencies missed the measured ones by 13% in the median and were mostly too high, most of all in the magnets Fe and FeSn, at 1.7 and 2.6 times the measured."}, "notes": ["BoltzTraP2 interpolated the bands from 2702 irreducible k-points. The sums over the Fermi surface are at 300 K, without spin–orbit coupling. The plasma frequency is Drude's, unscreened. All electrons are taken to have one mean free path λ, which isn't calculated. Correlations that make electrons heavier are left out."], "structure": {"cell": {"a": 5.259, "b": 9.267, "c": 9.496}, "sites": [["Sc", "2a", 0, 0, 0], ["Mg", "4g", 0, 0.3446, 0], ["Mg", "4h", 0, 0.312, 0.5], ["Mg", "4i", 0, 0, 0.3442], ["Zn", "4j", 0.5, 0, 0.2241], ["Zn", "8k", 0.25, 0.25, 0.25]], "relaxed_in": "r²SCAN", "starting_structure": "a calculated one from the Alexandria database"}, "values": {"plasma_frequency_eV": 4.8, "rms_fermi_velocity_1e5_m_per_s": 7.71, "resistivity_times_mean_free_path_1e-16_ohm_m2": 17.8, "lowest_plasma_frequency_eV": 3.96, "highest_plasma_frequency_eV": 5.65, "resistivity_times_mean_free_path_along_best_axis_1e-16_ohm_m2": 13.3, "resistivity_times_mean_free_path_along_worst_axis_1e-16_ohm_m2": 24.2}, "ground_state": {"method": "r²SCAN", "program": "dft", "energy_above_hull_meV_per_atom": 43, "magnetic_order": "none"}, "notes_on_the_results": {"notes": ["The plasma frequency is 5.65 eV along a, 4.63 along b and 3.96 along c, with a root mean square of 4.80. On their own k-mesh, these sums have 0.26 states per eV and atom at the Fermi level.", "The resistivity times λ is 13.3 × 10⁻¹⁶ Ω m² along a, 19.2 along b and 24.2 along c, with a harmonic mean of 17.8."]}, "run_times": {"this_property": ["r²SCAN single point with band energies, 10 runs (13 atoms, 180 k-points): from 10 s (bands at 59 k-points) to 59 s (bands at 1,351 k-points) on 16 vCPUs, summing to 4.9 min.", "BoltzTraP2, band interpolation and Boltzmann transport, 5 runs (13 atoms, 6 bands): from 9 s (59 irreducible k-points) to 46 s (2,702 irreducible k-points) on 4 vCPUs (AMD EPYC), summing to 86 s.", "Together these used 84 vCPU-minutes."]}}